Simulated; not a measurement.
{"formula": "KTaOI4", "space_group": "C2", "property": "band gap", "method": {"name": "HSE06, without phonons or spin–orbit coupling, but for the values that name the coupling", "program": "dft", "known_error": "We have no test on such crystals, and in our tests on other compounds of early transition metals HSE06 was usually wider than the measured gap, mostly an edge of absorption, by 0.4 to 1.0 eV."}, "notes": ["HSE06's band edges were sought on its k-mesh, at points where the ground state's bands lie at or near their edges, and where its own levels pointed to a narrower gap. So a place that symmetry doesn't fix is usually taken from those bands, and is only rough.", "The change that spin–orbit coupling makes to the gap is from HSE06 made self-consistent with it.", "Coordinates of k are in the reciprocal axes of the conventional cell."], "values": {"band_gap_eV": 1.68, "gap_type": "indirect, but nearly direct", "valence_top_at": "near k = (0.73, 0, −0.2)", "conduction_bottom_at": "Γ", "least_direct_gap_eV": 1.7, "least_direct_gap_at": "Γ", "band_gap_with_spin_orbit_eV": 1.59, "gap_type_with_spin_orbit": "direct, or nearly so", "least_direct_gap_with_spin_orbit_eV": 1.59}, "structure": {"cell": {"a": 14.597, "b": 3.963, "c": 8.162, "beta": 106.59}, "sites": [["K", "2a", 0, 0, 0], ["Ta", "2b", 0, 0.457, 0.5], ["O", "2b", 0, 0.995, 0.5], ["I", "4c", 0.14, 0.5017, 0.3326], ["I", "4c", 0.1434, 0.5007, 0.8087]], "relaxed_in": "r²SCAN+rVV10", "starting_structure": "a calculated one from the Alexandria database"}, "ground_state": {"method": "r²SCAN+rVV10", "program": "dft", "energy_above_hull_meV_per_atom": 19, "band_gap_eV": 1.11, "band_gap_with_spin_orbit_eV": 1.04, "magnetic_order": "none"}, "run_times": {"this_property": ["HSE06 single point with band energies, 2 runs (7 atoms): 12 s (24 k-points, bands at 1 k-point) and 65 s (80 k-points, bands at 6 k-points) on 16 vCPUs (Intel Xeon).", "HSE06+SOC single point with band energies (7 atoms, 24 k-points, bands at 1 k-point): 1.7 min on 16 vCPUs (Intel Xeon).", "Together these used 48 vCPU-minutes."]}}